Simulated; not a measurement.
{"formula": "Hf4ZrRu5", "space_group": "P4/mmm", "property": "relaxed structure and formation energy", "method": {"name": "r²SCAN", "program": "dft", "known_error": "On alloys and other crystals with few anions or none in our tests, it missed measured formation enthalpies by 0.05 eV per atom and volumes by 1.5% on average. Its competing phases and elements may have used any of our builds. Put on one zero, their energies agreed within 0.13 meV per atom in nine of ten, but about one magnetic run in fifty ended in another state."}, "notes": ["A learned potential took the relaxation's first steps, and DFT finished it. No distortion of lower symmetry was looked for, except any that an order of spins or orbitals brings, so the crystal may be unstable against one.", "The values with spin–orbit coupling rest on a further run, with no atom moved. All the others leave it out.", "The hull is built from a list of measured and predicted phases of these elements, in the same method. Most of those were relaxed by a learned potential and then loosely by DFT, which in a few left the potential's cell as it was.", "In our tests the cohesive energies of 22 transition metals missed by 0.4 eV per atom on average, and a compound carries its elements' errors in proportion.", "The states at the Fermi level are averaged over about 0.1 eV.", "A label such as Hf1 counts that element's sites, in the structure's order.", "The formation energy is relative to hcp Hf, ω-Zr (lower in r²SCAN than its usual form) and hcp Ru.", "Our list of phases has no other structure of this formula, so none was compared."], "values": {"formation_energy_eV_per_atom": -0.833, "energy_above_hull_meV_per_atom": 1, "cohesive_energy_eV_per_atom": 7.1, "band_gap_eV": 0.0, "states_at_fermi_level_per_eV_per_atom": 0.18, "unenhanced_sommerfeld_coefficient_mJ_per_K2_per_mol_of_atoms": 0.43, "density_g_per_cm3": 12.85, "volume_Å3_per_atom": 16.94, "magnetic_order": "none", "formation_energy_with_spin_orbit_eV_per_atom": -0.841, "band_gap_with_spin_orbit_eV": 0.0, "states_at_fermi_level_with_spin_orbit_per_eV_per_atom": 0.18, "dimensions_of_bonding": 3, "is_polar": false, "nearest_neighbours_Å": {"Hf–Ru": 2.79, "Zr–Ru": 2.82}, "neighbours": {"Hf1": "8 Ru (4 at 2.79 and 4 at 2.80 Å), 5 Hf (1 at 3.23 and 4 at 3.24 Å) and 1 Zr at 3.25 Å", "Hf2": "8 Ru at 2.80 Å and 6 Hf (2 at 3.23 and 4 at 3.24 Å)", "Zr": "8 Ru at 2.82 Å, 4 Zr at 3.24 Å and 2 Hf at 3.25 Å", "Ru1": "8 Hf at 2.80 Å and 6 Ru (2 at 3.22 and 4 at 3.24 Å)", "Ru2": "4 Hf at 2.79 Å, 4 Zr at 2.82 Å and 6 Ru (1 at 3.22, 4 at 3.24 and 1 at 3.29 Å)", "Ru3": "8 Hf at 2.80 Å and 6 Ru (2 at 3.22 and 4 at 3.24 Å)"}, "lowest_mixture_of_other_formulas": [{"formula": "HfRu", "space_group": "Pm-3m", "share_of_atoms": 0.6, "formation_energy_eV_per_atom": -0.864, "structure_is_from": "the Materials Project"}, {"formula": "HfZrRu2", "space_group": "Fm-3m", "share_of_atoms": 0.4, "formation_energy_eV_per_atom": -0.79, "structure_is_from": "the Materials Project"}], "energy_above_that_mixture_meV_per_atom": 1}, "structure": {"cell": {"a": 3.236, "c": 16.178}, "sites": [["Hf", "2g", 0, 0, 0.2007], ["Hf", "2g", 0, 0, 0.4002], ["Zr", "1a", 0, 0, 0], ["Ru", "1d", 0.5, 0.5, 0.5], ["Ru", "2h", 0.5, 0.5, 0.1016], ["Ru", "2h", 0.5, 0.5, 0.3008]], "relaxed_in": "r²SCAN", "before_relaxation": {"source": "a calculated one from the Alexandria database", "space_group": "P4/mmm", "cell": {"a": 3.246, "c": 16.264}, "sites": [["Hf", "2g", 0, 0, 0.2007], ["Hf", "2g", 0, 0, 0.4002], ["Zr", "1a", 0, 0, 0], ["Ru", "1d", 0.5, 0.5, 0.5], ["Ru", "2h", 0.5, 0.5, 0.1023], ["Ru", "2h", 0.5, 0.5, 0.301]]}}, "notes_on_the_results": {"notes": ["The relaxed crystal is itself among the listed phases, one from Alexandria.", "No lower state came from starting with parallel spins.", "Its electrons could fill whole bands, but these overlap the next by at least 1.45 eV."]}, "run_times": {"relaxation_and_ground_state": ["The learned potential PET-MAD, first guess at the structure, which DFT may not use (10 atoms): 13 s on 4 vCPUs (AMD EPYC).", "r²SCAN single point, 5 runs (10 atoms): from 13 s (256 k-points, light settings) to 26 s (256 k-points, spin-polarised, light settings) on 4 vCPUs (AMD EPYC), summing to 1.7 min.", "r²SCAN relaxation (10 atoms, 256 k-points, 5 steps): 10 s on 16 vCPUs (AMD EPYC).", "r²SCAN single point with band energies (10 atoms, 288 k-points, bands at 141 k-points): 14 s on 16 vCPUs (AMD EPYC).", "r²SCAN single point with density of states (10 atoms, 100 k-points, 800-point k-mesh for the density of states): 22 s on 4 vCPUs (AMD EPYC).", "r²SCAN+SOC single point with density of states (10 atoms, 100 k-points, 800-point k-mesh for the density of states): 27 s on 16 vCPUs (AMD EPYC).", "Together these used 23 vCPU-minutes."]}}